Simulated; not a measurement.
{"series": "Selective deposition: each inhibitor on bare β-Mo₂N(001)", "what_changes": "the inhibitor", "about": "These values are gathered from the members' own records, and the series may have further members that aren't given here. A pair of members is compared in the methods that have both. The methods disagree on it if two put it in opposite orders, each by more than any stated margin, and it's otherwise too close to tell if one is within that margin. Signs are counted likewise. A percentage is null where the mean size is within the margin. Agreement between methods doesn't show that they're right.", "quantities": [{"quantity": "the whole molecule's adsorption energy, in eV", "methods_and_checks": ["Plane-wave PAW DFT on slabs in the DFT code. Learned potentials proposed the structures, r²SCAN+rVV10 converged them, and any other method is a single point on those. Energies have no zero-point terms. The fastest of the searched reactions is taken for each member, by transition-state theory at 250 °C and 10 Pa, so its sort can change along the series. No rate can exceed the gas's collisions with a site. A star marks what is bound to the surface, and an amorphous face is one small patch, whose sites may not be typical. A product can fall back until its by-product leaves, or until a further step uses it up, which is assumed to take a second. An H atom that splits off an arriving molecule on a metal is assumed not to return. This method's transition states missed our check against measurements: r²SCAN+rVV10 put 18 of 19, mostly of small molecules on silicon and metals, lower against the gas than experiments do, and was off by 0.38 eV on average (76% of their mean size, or 3.7 decades in a rate at 250 °C), and rev-vdW-DF2 by 0.30 eV (59%). A second check judged r²SCAN+rVV10's mean errors by pass marks that we fixed beforehand. Its measurements are mostly of small molecules, and its desorptions mostly of weakly bound ones, near 200 K. The 55 free-energy barriers to desorption from metals were 22% off, mostly too high, which passes, but is no better than guessing one value for all (rev-vdW-DF2 was 30% off, mostly too low, and misses). Without Au and Ag r²SCAN+rVV10's error is 32%, which would miss. The 31 on bare oxides and graphite were 18% off, which passes (rev-vdW-DF2 was 29% off, and misses). The 20 prefactors of desorption were 1.5 decades off, mostly too high, which only just passes, but is no better than guessing one value for all. The 16 free-energy barriers to a first reaction on metals were 26% off, mostly too low, which misses (rev-vdW-DF2 was 26% off, mostly too low, and misses). The 14 free-energy barriers to a layer's decomposition on metals were 51% off, mostly too high, which misses, and is no better than guessing one value for all (rev-vdW-DF2 was 50% off, and misses). The worst was four times too high, in a perfect layer that left its fragments no free site, and 3 more layers gave no value. The 10 chances that a precursor reacts at a collision were 4.2 decades off, too high in 8, which misses, and is no better than guessing one value for all (rev-vdW-DF2 was 4.0 decades off, too high in 8, and misses). About half of those references are our estimates from the dose that saturates a face, whereas the calculation is for its best site. The 12 chances that H₂ or CH₄ reacts at a collision with a metal were 1.6 decades off, too high in 12, which passes (rev-vdW-DF2 was 1.0 decades off, too high in 10, and passes). The 43 full layers' densities were 27% off, which misses. On metals the outcome was right for 42 of 43 molecules that react on heating, and 18 of 27 that leave whole, which misses. Another 5 of its slowest cases hadn't ended. No rate was checked for a precursor of Mo, Ru or Hf, on a native oxide, or for any precursor on a layer. These are calculated steps on ideal slabs, and no forecast of whether or where a film grows, even where the methods agree. A rule that we built on such steps called 22 of 50 published cases of selective deposition rightly (44%), where always saying “no selectivity” gets 25."], "members": [{"member": "SiMe₃(NMe₂) [(dimethylamino)trimethylsilane]", "r²SCAN+rVV10": -1.63, "rev-vdW-DF2": -1.35, "optB88-vdW": -1.44}, {"member": "aniline", "r²SCAN+rVV10": -2.68, "rev-vdW-DF2": -2.35, "optB88-vdW": -2.31}], "agreement": {"margin": 0.03, "all methods": {"on_each_member's_sign": {"agree": 2, "disagree": 0}, "on_each_pair's_order": {"agree": 1, "disagree": 0}}, "rev-vdW-DF2 against r²SCAN+rVV10": {"on_each_member's_sign": {"agree": 2, "disagree": 0}, "on_each_pair's_order": {"agree": 1, "disagree": 0}, "mean_difference": 0.305, "mean_absolute_difference_as_percent_of_the_mean_size": 14.2, "mean_absolute_difference_in_changes_between_members_as_percent_of_their_mean_size": 4.8}, "optB88-vdW against r²SCAN+rVV10": {"on_each_member's_sign": {"agree": 2, "disagree": 0}, "on_each_pair's_order": {"agree": 1, "disagree": 0}, "mean_difference": 0.28, "mean_absolute_difference_as_percent_of_the_mean_size": 13.0, "mean_absolute_difference_in_changes_between_members_as_percent_of_their_mean_size": 17.1}}}, {"quantity": "the energy of the fastest reaction's top, from the reactants, in eV", "methods_and_checks": ["Plane-wave PAW DFT on slabs in the DFT code. Learned potentials proposed the structures, r²SCAN+rVV10 converged them, and any other method is a single point on those. Energies have no zero-point terms. The fastest of the searched reactions is taken for each member, by transition-state theory at 250 °C and 10 Pa, so its sort can change along the series. No rate can exceed the gas's collisions with a site. A star marks what is bound to the surface, and an amorphous face is one small patch, whose sites may not be typical. A product can fall back until its by-product leaves, or until a further step uses it up, which is assumed to take a second. An H atom that splits off an arriving molecule on a metal is assumed not to return. This method's transition states missed our check against measurements: r²SCAN+rVV10 put 18 of 19, mostly of small molecules on silicon and metals, lower against the gas than experiments do, and was off by 0.38 eV on average (76% of their mean size, or 3.7 decades in a rate at 250 °C), and rev-vdW-DF2 by 0.30 eV (59%). A second check judged r²SCAN+rVV10's mean errors by pass marks that we fixed beforehand. Its measurements are mostly of small molecules, and its desorptions mostly of weakly bound ones, near 200 K. The 55 free-energy barriers to desorption from metals were 22% off, mostly too high, which passes, but is no better than guessing one value for all (rev-vdW-DF2 was 30% off, mostly too low, and misses). Without Au and Ag r²SCAN+rVV10's error is 32%, which would miss. The 31 on bare oxides and graphite were 18% off, which passes (rev-vdW-DF2 was 29% off, and misses). The 20 prefactors of desorption were 1.5 decades off, mostly too high, which only just passes, but is no better than guessing one value for all. The 16 free-energy barriers to a first reaction on metals were 26% off, mostly too low, which misses (rev-vdW-DF2 was 26% off, mostly too low, and misses). The 14 free-energy barriers to a layer's decomposition on metals were 51% off, mostly too high, which misses, and is no better than guessing one value for all (rev-vdW-DF2 was 50% off, and misses). The worst was four times too high, in a perfect layer that left its fragments no free site, and 3 more layers gave no value. The 10 chances that a precursor reacts at a collision were 4.2 decades off, too high in 8, which misses, and is no better than guessing one value for all (rev-vdW-DF2 was 4.0 decades off, too high in 8, and misses). About half of those references are our estimates from the dose that saturates a face, whereas the calculation is for its best site. The 12 chances that H₂ or CH₄ reacts at a collision with a metal were 1.6 decades off, too high in 12, which passes (rev-vdW-DF2 was 1.0 decades off, too high in 10, and passes). The 43 full layers' densities were 27% off, which misses. On metals the outcome was right for 42 of 43 molecules that react on heating, and 18 of 27 that leave whole, which misses. Another 5 of its slowest cases hadn't ended. No rate was checked for a precursor of Mo, Ru or Hf, on a native oxide, or for any precursor on a layer. These are calculated steps on ideal slabs, and no forecast of whether or where a film grows, even where the methods agree. A rule that we built on such steps called 22 of 50 published cases of selective deposition rightly (44%), where always saying “no selectivity” gets 25."], "members": [{"member": "SiMe₃(NMe₂) [(dimethylamino)trimethylsilane]", "note": "SiMe₃(NMe₂) → C₅H₁₄NSi* + H*, by C–H scission, on the face's metal atoms.", "r²SCAN+rVV10": -1.04, "rev-vdW-DF2": -0.81, "optB88-vdW": -0.82}, {"member": "aniline", "note": "aniline → C₆H₆N* + H*, by C–H scission, on the face's metal atoms.", "r²SCAN+rVV10": -2.17, "rev-vdW-DF2": -1.9, "optB88-vdW": -1.78}], "agreement": {"margin": 0.03, "all methods": {"on_each_member's_sign": {"agree": 2, "disagree": 0}, "on_each_pair's_order": {"agree": 1, "disagree": 0}}, "rev-vdW-DF2 against r²SCAN+rVV10": {"on_each_member's_sign": {"agree": 2, "disagree": 0}, "on_each_pair's_order": {"agree": 1, "disagree": 0}, "mean_difference": 0.25, "mean_absolute_difference_as_percent_of_the_mean_size": 15.6, "mean_absolute_difference_in_changes_between_members_as_percent_of_their_mean_size": 3.5}, "optB88-vdW against r²SCAN+rVV10": {"on_each_member's_sign": {"agree": 2, "disagree": 0}, "on_each_pair's_order": {"agree": 1, "disagree": 0}, "mean_difference": 0.305, "mean_absolute_difference_as_percent_of_the_mean_size": 19.0, "mean_absolute_difference_in_changes_between_members_as_percent_of_their_mean_size": 15.0}}}, {"quantity": "the fastest reaction's barrier from the bound molecule, in eV", "methods_and_checks": ["Plane-wave PAW DFT on slabs in the DFT code. Learned potentials proposed the structures, r²SCAN+rVV10 converged them, and any other method is a single point on those. Energies have no zero-point terms. The fastest of the searched reactions is taken for each member, by transition-state theory at 250 °C and 10 Pa, so its sort can change along the series. No rate can exceed the gas's collisions with a site. A star marks what is bound to the surface, and an amorphous face is one small patch, whose sites may not be typical. A product can fall back until its by-product leaves, or until a further step uses it up, which is assumed to take a second. An H atom that splits off an arriving molecule on a metal is assumed not to return. This method's transition states missed our check against measurements: r²SCAN+rVV10 put 18 of 19, mostly of small molecules on silicon and metals, lower against the gas than experiments do, and was off by 0.38 eV on average (76% of their mean size, or 3.7 decades in a rate at 250 °C), and rev-vdW-DF2 by 0.30 eV (59%). A second check judged r²SCAN+rVV10's mean errors by pass marks that we fixed beforehand. Its measurements are mostly of small molecules, and its desorptions mostly of weakly bound ones, near 200 K. The 55 free-energy barriers to desorption from metals were 22% off, mostly too high, which passes, but is no better than guessing one value for all (rev-vdW-DF2 was 30% off, mostly too low, and misses). Without Au and Ag r²SCAN+rVV10's error is 32%, which would miss. The 31 on bare oxides and graphite were 18% off, which passes (rev-vdW-DF2 was 29% off, and misses). The 20 prefactors of desorption were 1.5 decades off, mostly too high, which only just passes, but is no better than guessing one value for all. The 16 free-energy barriers to a first reaction on metals were 26% off, mostly too low, which misses (rev-vdW-DF2 was 26% off, mostly too low, and misses). The 14 free-energy barriers to a layer's decomposition on metals were 51% off, mostly too high, which misses, and is no better than guessing one value for all (rev-vdW-DF2 was 50% off, and misses). The worst was four times too high, in a perfect layer that left its fragments no free site, and 3 more layers gave no value. The 10 chances that a precursor reacts at a collision were 4.2 decades off, too high in 8, which misses, and is no better than guessing one value for all (rev-vdW-DF2 was 4.0 decades off, too high in 8, and misses). About half of those references are our estimates from the dose that saturates a face, whereas the calculation is for its best site. The 12 chances that H₂ or CH₄ reacts at a collision with a metal were 1.6 decades off, too high in 12, which passes (rev-vdW-DF2 was 1.0 decades off, too high in 10, and passes). The 43 full layers' densities were 27% off, which misses. On metals the outcome was right for 42 of 43 molecules that react on heating, and 18 of 27 that leave whole, which misses. Another 5 of its slowest cases hadn't ended. No rate was checked for a precursor of Mo, Ru or Hf, on a native oxide, or for any precursor on a layer. These are calculated steps on ideal slabs, and no forecast of whether or where a film grows, even where the methods agree. A rule that we built on such steps called 22 of 50 published cases of selective deposition rightly (44%), where always saying “no selectivity” gets 25."], "members": [{"member": "SiMe₃(NMe₂) [(dimethylamino)trimethylsilane]", "note": "SiMe₃(NMe₂) → C₅H₁₄NSi* + H*, by C–H scission, on the face's metal atoms.", "r²SCAN+rVV10": 0.6, "rev-vdW-DF2": 0.54, "optB88-vdW": 0.61}, {"member": "aniline", "note": "aniline → C₆H₆N* + H*, by C–H scission, on the face's metal atoms.", "r²SCAN+rVV10": 0.51, "rev-vdW-DF2": 0.45, "optB88-vdW": 0.53}], "agreement": {"margin": 0.03, "all methods": {"on_each_member's_sign": {"agree": 2, "disagree": 0}, "on_each_pair's_order": {"agree": 1, "disagree": 0}}, "rev-vdW-DF2 against r²SCAN+rVV10": {"on_each_member's_sign": {"agree": 2, "disagree": 0}, "on_each_pair's_order": {"agree": 1, "disagree": 0}, "mean_difference": -0.06, "mean_absolute_difference_as_percent_of_the_mean_size": 10.8, "mean_absolute_difference_in_changes_between_members_as_percent_of_their_mean_size": 0.0}, "optB88-vdW against r²SCAN+rVV10": {"on_each_member's_sign": {"agree": 2, "disagree": 0}, "on_each_pair's_order": {"agree": 1, "disagree": 0}, "mean_difference": 0.015, "mean_absolute_difference_as_percent_of_the_mean_size": 2.7, "mean_absolute_difference_in_changes_between_members_as_percent_of_their_mean_size": 11.1}}}, {"quantity": "the fastest reaction's effective free-energy barrier G at 250 °C and 10 Pa, in eV, such that its rate for a site is (kT/h) exp(−G/kT)", "methods_and_checks": ["Plane-wave PAW DFT on slabs in the DFT code. Learned potentials proposed the structures, r²SCAN+rVV10 converged them, and any other method is a single point on those. Energies have no zero-point terms. The fastest of the searched reactions is taken for each member, by transition-state theory at 250 °C and 10 Pa, so its sort can change along the series. No rate can exceed the gas's collisions with a site. A star marks what is bound to the surface, and an amorphous face is one small patch, whose sites may not be typical. A product can fall back until its by-product leaves, or until a further step uses it up, which is assumed to take a second. An H atom that splits off an arriving molecule on a metal is assumed not to return. This method's transition states missed our check against measurements: r²SCAN+rVV10 put 18 of 19, mostly of small molecules on silicon and metals, lower against the gas than experiments do, and was off by 0.38 eV on average (76% of their mean size, or 3.7 decades in a rate at 250 °C), and rev-vdW-DF2 by 0.30 eV (59%). A second check judged r²SCAN+rVV10's mean errors by pass marks that we fixed beforehand. Its measurements are mostly of small molecules, and its desorptions mostly of weakly bound ones, near 200 K. The 55 free-energy barriers to desorption from metals were 22% off, mostly too high, which passes, but is no better than guessing one value for all (rev-vdW-DF2 was 30% off, mostly too low, and misses). Without Au and Ag r²SCAN+rVV10's error is 32%, which would miss. The 31 on bare oxides and graphite were 18% off, which passes (rev-vdW-DF2 was 29% off, and misses). The 20 prefactors of desorption were 1.5 decades off, mostly too high, which only just passes, but is no better than guessing one value for all. The 16 free-energy barriers to a first reaction on metals were 26% off, mostly too low, which misses (rev-vdW-DF2 was 26% off, mostly too low, and misses). The 14 free-energy barriers to a layer's decomposition on metals were 51% off, mostly too high, which misses, and is no better than guessing one value for all (rev-vdW-DF2 was 50% off, and misses). The worst was four times too high, in a perfect layer that left its fragments no free site, and 3 more layers gave no value. The 10 chances that a precursor reacts at a collision were 4.2 decades off, too high in 8, which misses, and is no better than guessing one value for all (rev-vdW-DF2 was 4.0 decades off, too high in 8, and misses). About half of those references are our estimates from the dose that saturates a face, whereas the calculation is for its best site. The 12 chances that H₂ or CH₄ reacts at a collision with a metal were 1.6 decades off, too high in 12, which passes (rev-vdW-DF2 was 1.0 decades off, too high in 10, and passes). The 43 full layers' densities were 27% off, which misses. On metals the outcome was right for 42 of 43 molecules that react on heating, and 18 of 27 that leave whole, which misses. Another 5 of its slowest cases hadn't ended. No rate was checked for a precursor of Mo, Ru or Hf, on a native oxide, or for any precursor on a layer. These are calculated steps on ideal slabs, and no forecast of whether or where a film grows, even where the methods agree. A rule that we built on such steps called 22 of 50 published cases of selective deposition rightly (44%), where always saying “no selectivity” gets 25."], "members": [{"member": "SiMe₃(NMe₂) [(dimethylamino)trimethylsilane]", "note": "SiMe₃(NMe₂) → C₅H₁₄NSi* + H*, by C–H scission, on the face's metal atoms. In r²SCAN+rVV10 that rate is 10^4.3 s⁻¹.", "r²SCAN+rVV10": 0.9, "rev-vdW-DF2": 0.91, "optB88-vdW": 0.91}, {"member": "aniline", "note": "aniline → C₆H₆N* + H*, by C–H scission, on the face's metal atoms. In r²SCAN+rVV10 that rate is 10^4.4 s⁻¹. By r²SCAN+rVV10 at 250 °C its H could return within a second, so its rate holds only if that H is carried off. Even unreacted, the molecule stays bound for over a second.", "r²SCAN+rVV10": 0.9, "rev-vdW-DF2": 0.9, "optB88-vdW": 0.9}], "agreement": {"margin": 0.05, "all methods": {"on_each_member's_sign": {"agree": 2, "disagree": 0}, "on_each_pair's_order": {"agree": 0, "disagree": 0, "too_close_to_tell": 1}}, "rev-vdW-DF2 against r²SCAN+rVV10": {"on_each_member's_sign": {"agree": 2, "disagree": 0}, "on_each_pair's_order": {"agree": 0, "disagree": 0, "too_close_to_tell": 1}, "mean_difference": 0.005, "mean_absolute_difference_as_percent_of_the_mean_size": 0.6, "mean_absolute_difference_in_changes_between_members_as_percent_of_their_mean_size": null}, "optB88-vdW against r²SCAN+rVV10": {"on_each_member's_sign": {"agree": 2, "disagree": 0}, "on_each_pair's_order": {"agree": 0, "disagree": 0, "too_close_to_tell": 1}, "mean_difference": 0.005, "mean_absolute_difference_as_percent_of_the_mean_size": 0.6, "mean_absolute_difference_in_changes_between_members_as_percent_of_their_mean_size": null}}}]}